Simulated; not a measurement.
{"formula": "K2Pt(IO3)6", "space_group": "R-3", "property": "elastic stiffness", "method": {"name": "r²SCAN, from the stresses under strains of about 1% with the atoms relaxed, at 0 K", "program": "dft", "known_error": "In our tests of r²SCAN on semiconductors and insulators without moments, the bulk modulus was typically 6% from the measured one (167 crystals), and the shear modulus 4%, mostly too high (57)."}, "notes": ["The constants are the independent ones, in Voigt's notation, with x along a and y in the plane of a and b.", "The first three moduli are a polycrystal's, as Hill's means of Reuss's and Voigt's bounds, and they give the sound speeds and the Debye temperature. The hydrostatic bulk modulus is a single crystal's, in the limit of zero pressure. The minimum conductivity is Cahill's estimate of what vibrations alone would carry in the same solid fully disordered, at high temperature, and isn't the crystal's.", "An elastically stable crystal can still have unstable vibrations.", "The values leave out spin–orbit coupling.", "The remaining notes are on the crystal's structure and ground state.", "In our tests on compounds of Rh, Ir, Pd, Pt or Au with oxygen or a halogen, the gap in r²SCAN was typically 30 to 50% narrower than HSE06's, which may itself be too wide.", "With spin–orbit coupling a gap in r²SCAN is usually too narrow, so it needn't be nearer the real one than the gap without."], "structure": {"cell": {"a": 11.241, "c": 11.403}, "sites": [["K", "6c", 0, 0, 0.3247], ["Pt", "3a", 0, 0, 0], ["I", "18f", 0.0182, 0.4093, 0.7749], ["O", "18f", 0.0536, 0.5716, 0.3607], ["O", "18f", 0.0744, 0.9121, 0.108], ["O", "18f", 0.0672, 0.5399, 0.119]], "relaxed_in": "r²SCAN", "starting_structure": "a calculated one from the Materials Cloud three-dimensional crystals database, as copied in the data set Massive Atomic Diversity"}, "values": {"bulk_modulus_GPa": 28.9, "shear_modulus_GPa": 21.9, "young_modulus_GPa": 52.4, "poisson_ratio": 0.2, "elastically_stable": true, "elastic_constants_GPa": {"C11": 63.0, "C12": 20.5, "C13": 11.2, "C33": 51.7, "C44": 23.3, "C14": 1.4, "C15": 5.6}, "density_g_per_cm3": 5.28, "hydrostatic_bulk_modulus_GPa": 28.6, "bulk_modulus_bounds_GPa": [28.6, 29.3], "shear_modulus_bounds_GPa": [21.2, 22.6], "universal_anisotropy_index": 0.35, "bulk_over_shear_modulus": 1.32, "young_moduli_along_x_y_z_GPa": [52.7, 52.7, 48.7], "linear_compressibilities_along_x_y_z_per_TPa": [9.96, 9.96, 15.0], "longitudinal_sound_speed_km_per_s": 3.32, "transverse_sound_speed_km_per_s": 2.04, "mean_sound_speed_km_per_s": 2.25, "debye_temperature_K": 269, "minimum_lattice_thermal_conductivity_W_per_m_K": 0.66}, "ground_state": {"method": "r²SCAN", "program": "dft", "energy_above_hull_meV_per_atom": 0, "magnetic_order": "none"}, "run_times": {"this_property": ["r²SCAN relaxation in a fixed cell for the elastic constants, 5 runs (27 atoms, 54 k-points): from 15 s (4 steps) to 58 s (7 steps) on 16 vCPUs (AMD EPYC), summing to 3.3 min."]}}